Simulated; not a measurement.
{"formula": "C9H4Br3N", "space_group": "P2_1/c", "property": "orbital make-up of the electronic states", "method": {"name": "r²SCAN+rVV10, with Löwdin's projections of the states", "program": "our DFT code", "known_error": "In our tests on 61 crystals, our DFT code and VASP agreed within 0.05 eV on a centre and 1 point on a share nine times in ten, but another choice of orbitals often changes a share by 10 to 60% of itself, and typically moves a centre by 0.1 eV, or by 0.3 for an early metal's d and 0.7 for a metal's p."}, "notes": ["Our DFT code projects the states on free atoms' orbitals, made orthogonal by Löwdin's method, and our own script averages over energy, so counts and shares are approximate.", "A shell's centre is the mean energy of the middle 80% of its filled states, over all its element's atoms, and its marks are the means around their 10% and 90% points. Its count includes its share of the bonds, so a formally empty shell has one too.", "What a shell has below the lowest energy that is counted, as in the 2s bands of N, O and F, is left out, so its count can be short.", "Energies are from the valence-band top, and states are counted down to −12 eV. A shell may have gaps between its marks, so its centre is a mean and needn't be a level. Weight in a distant band can pull a mark far out, and the centre too.", "The shares of the highest filled and the lowest empty state are means over any states that are degenerate with them. Those within 0.3 eV can differ, since a flatter band nearby can outweigh that state.", "The rest of the states lies in shells that aren't named, such as most elements' outer s, or in no orbital, as between the atoms.", "These states are calculated without spin–orbit coupling, which would split Br 4p.", "The remaining notes are on the crystal's structure and ground state.", "In a crystal of molecules, the gap in r²SCAN+rVV10 was typically 35 to 45% narrower than by G₀W₀ in our tests."], "structure": {"cell": {"a": 3.882, "b": 12.164, "c": 19.736, "beta": 97.87}, "sites": [["C", "4e", -0.0027, 0.0411, 0.1956], ["C", "4e", 0.0283, 0.0806, 0.9028], ["C", "4e", 0.0997, 0.52, 0.3726], ["C", "4e", 0.1549, 0.6595, 0.6367], ["C", "4e", 0.1914, 0.5393, 0.7359], ["C", "4e", 0.2796, 0.6414, 0.7067], ["C", "4e", 0.3107, 0.5207, 0.8058], ["C", "4e", 0.409, 0.1976, 0.6923], ["C", "4e", 0.4893, 0.1001, 0.6591], ["H", "4e", 0.0673, 0.6176, 0.2809], ["H", "4e", 0.1153, 0.095, 0.9565], ["H", "4e", 0.2464, 0.0556, 0.3295], ["H", "4e", 0.2459, 0.259, 0.6638], ["N", "4e", 0.4774, 0.7183, 0.7433], ["Br", "4e", 0.2448, 0.7052, 0.0957], ["Br", "4e", 0.3223, 0.6307, 0.4304], ["Br", "4e", 0.31, 0.0833, 0.5657]], "relaxed_in": "r²SCAN+rVV10", "starting_structure": "a measured one from the Crystallography Open Database"}, "values": {"filled_shells": {"C 2p": {"electrons_per_atom": 2.7, "centre_eV": -5.05, "lower_mark_eV": -9.6, "upper_mark_eV": -1.0}, "H 1s": {"electrons_per_atom": 0.7, "centre_eV": -6.01, "lower_mark_eV": -9.9, "upper_mark_eV": -3.4}, "N 2p": {"electrons_per_atom": 3.5, "centre_eV": -3.44, "lower_mark_eV": -8.9, "upper_mark_eV": -0.7}, "Br 4p": {"electrons_per_atom": 5.0, "centre_eV": -2.29, "lower_mark_eV": -5.5, "upper_mark_eV": -0.7}}, "shares_within_0.3_eV_of_the_valence_band_top_percent": {"C 2p": 63, "Br 4p": 30, "N 2p": 5, "the rest": 1}, "shares_within_0.3_eV_of_the_conduction_band_bottom_percent": {"C 2p": 76, "N 2p": 16, "Br 4p": 4, "the rest": 4}, "shares_of_the_highest_filled_state_percent": {"C 2p": 59, "Br 4p": 36, "N 2p": 4, "the rest": 1}, "shares_of_the_lowest_empty_state_percent": {"C 2p": 77, "N 2p": 15, "Br 4p": 5, "the rest": 3}}, "ground_state": {"method": "r²SCAN+rVV10", "program": "our DFT code", "energy_above_hull_meV_per_atom": 302, "magnetic_order": "none"}, "notes_on_the_results": {"notes": ["The remaining notes are on the crystal's structure and ground state.", "Its volume ends 5% smaller than in the measured structure from which it began. The calculation leaves out thermal and zero-point expansion."]}, "run_times": {"this_property": ["Our DFT code, r²SCAN+rVV10 single point with density of states (68 atoms, 63 k-points, 210-point k-mesh for the density of states): 2.2 min on 16 vCPUs (AMD EPYC)."]}}